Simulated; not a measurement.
{"formula": "Cs5RbCl6", "space_group": "C2/m", "property": "refractive index and optical absorption", "method": {"name": "r²SCAN+rVV10 by independent particles, moved to HSE06's gap, without excitons, local fields, phonons or spin–orbit coupling", "program": "dft", "known_error": "In our tests on 54 crystals with direct gaps over 1.2 eV, it missed the refractive index measured below the gap by 3% on average, while Abbe numbers were about a quarter too high, and absorption near the edge was often only half the measured."}, "notes": ["The onsets rest on HSE06's gap, which is too narrow in such halides, and leave out excitons, which lower a real edge and so take back part of that error. In our tests on five, that gap lay from 1.5 eV under the measured edge of absorption to 0.3 above it.", "The remaining notes are on the crystal's structure and ground state.", "The gap of a halide in r²SCAN+rVV10 is typically 25 to 35% too narrow, by our tests."], "caution": "Some of these results are doubtful; see the notes after them.", "structure": {"cell": {"a": 8.41, "b": 14.554, "c": 8.4, "beta": 109.49}, "sites": [["Cs", "2a", 0, 0, 0], ["Cs", "4g", 0, 0.3304, 0], ["Cs", "4h", 0, 0.1658, 0.5], ["Rb", "2d", 0, 0.5, 0.5], ["Cl", "4i", 0.2598, 0, 0.7464], ["Cl", "8j", 0.2423, 0.3385, 0.7432]], "relaxed_in": "r²SCAN+rVV10", "starting_structure": "a calculated one from the Alexandria database"}, "values": {"refractive_index_at_long_wavelengths": 1.57, "electronic_permittivity": 2.47, "refractive_index_at_589_nm": 1.59, "birefringence_at_long_wavelengths": 0.0, "birefringence_at_589_nm": 0.0, "abbe_number": 49, "onset_of_direct_absorption_at_1_per_μm_eV": 6.31, "onset_above_band_gap_eV": 0.05, "onset_of_direct_absorption_at_10_per_μm_eV": 6.75, "direct_absorption_at_589_nm_per_μm": 0, "efficiency_of_an_ideal_solar_cell_0.5_μm_thick_by_direct_absorption_percent": 0.0}, "ground_state": {"method": "r²SCAN+rVV10", "program": "dft", "energy_above_hull_meV_per_atom": 36, "magnetic_order": "none"}, "notes_on_the_results": {"notes": ["Every transition is moved up by 0.82 eV, which makes the least direct gap 6.26 eV, as in HSE06. That is also its band gap, to within 0.02 eV.", "The transition across r²SCAN+rVV10's least direct gap, at Γ, is allowed: its Kane energy 2|p|²/m is 5.70 eV, as a mean over polarisations. That is summed over the 4 transitions within about 0.03 eV of the lowest.", "Up to 13 eV, the mean ε₂, smoothed by 0.1 eV, has peaks of 2.4 at 8.7 eV, 3.1 at 10.2 eV and 2.7 at 11.2 eV.", "Spin–orbit coupling, which is left out, narrows the band gap by 0.06 eV, and may move the onsets by as much."]}, "run_times": {"this_property": ["HSE06 single point with band energies (12 atoms, 18 k-points, bands at 6 k-points): 13 s on 16 vCPUs (AMD EPYC).", "r²SCAN+rVV10 single point with independent-particle optics (12 atoms, 36 k-points, 129 bands, k·p interpolation between the k-points): 86 s on 4 vCPUs (Intel Xeon).", "r²SCAN+rVV10 single point with independent-particle optics (12 atoms, 36 k-points, 1 k-point for the optics, 43 empty bands): 52 s on 4 vCPUs (Intel Xeon).", "Together these used 13 vCPU-minutes."]}}